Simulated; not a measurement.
{"formula": "Sr3ScCrO6", "space_group": "R-3c", "property": "orbital make-up of the electronic states", "method": {"name": "r²SCAN+U (U = 1 eV on Cr), with Löwdin's projections of the states", "program": "our DFT code", "known_error": "In our tests on eleven compounds of Cr to Ni, VASP's U, which acts on other orbitals than our DFT code's, gave the d states 1 to 9 points more of the valence edge, in one made the lowest empty state another band's, and moved the d states' centre up by up to 0.4 eV and the anion's p down by up to 0.6 in the five where those were compared, while another choice of orbitals often changes a share by 10 to 60% of itself."}, "notes": ["Our DFT code projects the states on free atoms' orbitals, made orthogonal by Löwdin's method, and our own script averages over energy, so counts and shares are approximate.", "A shell's centre is the mean energy of the middle 80% of its filled states, over all its element's atoms, and its marks are the means around their 10% and 90% points. Its count includes its share of the bonds, so a formally empty shell has one too.", "What a shell has below the lowest energy that is counted, as in the 2s bands of N, O and F, is left out, so its count can be short.", "Energies are from the valence-band top, and states are counted down to −12 eV. A shell may have gaps between its marks, so its centre is a mean and needn't be a level. Weight in a distant band can pull a mark far out, and the centre too.", "The U lowers the filled states of the shell that it acts on and raises the empty ones, so these figures depend on its size.", "The shares of the highest filled and the lowest empty state are means over any states that are degenerate with them. Those within 0.3 eV can differ, since a flatter band nearby can outweigh that state.", "The rest of the states lies in shells that aren't named, such as most elements' outer s, or in no orbital, as between the atoms. Most metals' empty p shells aren't projected on, so their neighbours' counts and shares take in part of that weight.", "The empty d shell of Sr is projected on for the shares, and not for the counts.", "The d shells of Sr and Sc are wide enough to take in part of the neighbours' states, so their weight in the filled states can be too high.", "The remaining notes are on the crystal's structure and ground state.", "In our tests on oxides, the gap in r²SCAN with a U missed measured ones by 0.5 eV on average, and was about as often too wide as too narrow.", "r²SCAN+U can choose the wrong magnetic order, or give one to a crystal that really has none."], "structure": {"cell": {"a": 9.695, "c": 10.925}, "sites": [["Sr", "18e", 0.366, 0, 0.25], ["Sc", "6a", 0, 0, 0.25], ["Cr", "6b", 0, 0, 0], ["O", "36f", 0.0195, 0.1699, 0.3846]], "relaxed_in": "r²SCAN+U (U = 1 eV on Cr)", "starting_structure": "a calculated one from the Materials Cloud three-dimensional crystals database, as copied in the data set Massive Atomic Diversity"}, "values": {"filled_shells": {"Sc 3d": {"electrons_per_atom": 1.3, "centre_eV": -2.92, "lower_mark_eV": -4.2, "upper_mark_eV": -1.5}, "Cr 3d": {"electrons_per_atom": 4.1, "centre_eV": -1.98, "lower_mark_eV": -4.2, "upper_mark_eV": -0.1}, "O 2p": {"electrons_per_atom": 5.2, "centre_eV": -2.52, "lower_mark_eV": -3.9, "upper_mark_eV": -1.2}}, "shares_within_0.3_eV_of_the_valence_band_top_percent": {"Cr 3d": 60, "O 2p": 32, "Sr 4d": 3, "Sc 3d": 1, "the rest": 3}, "shares_within_0.3_eV_of_the_conduction_band_bottom_percent": {"Sc 3d": 34, "Cr 3d": 30, "Sr 4d": 23, "O 2p": 8, "the rest": 5}, "shares_of_the_highest_filled_state_percent": {"Cr 3d": 60, "O 2p": 34, "Sr 4d": 2, "Sc 3d": 1, "the rest": 3}, "shares_of_the_lowest_empty_state_percent": {"Sc 3d": 34, "Cr 3d": 27, "Sr 4d": 27, "O 2p": 8, "the rest": 4}}, "ground_state": {"method": "r²SCAN+U", "program": "our DFT code", "energy_above_hull_meV_per_atom": 0, "magnetic_order": "antiferromagnetic"}, "run_times": {"this_property": ["Our DFT code, r²SCAN+U single point with density of states, 2 runs (22 atoms, 4×4×4 k-mesh, 9×9×9 k-mesh for the density of states, spin-polarised): 56 to 89 s each on 16 vCPUs (AMD EPYC).", "Of these, the runs added for the analysis of the shells used 24 vCPU-minutes.", "Of these, the runs added for the analysis of the band edges used 15 vCPU-minutes."]}}